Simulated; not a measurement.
{"formula": "Sc3Ru", "space_group": "Immm", "property": "optical response and colour of a metal", "method": {"name": "r²SCAN", "program": "dft", "known_error": "In our tests on 21 metals, its reflectance near 633 nm missed the measured one by 4 percentage points in the median, but by 19 to 28 in copper, TiN and AuAl₂, and in an earlier test by 38 in VN."}, "notes": ["The spectrum is that of independent particles, without local fields or spin–orbit coupling. The free electrons' damping isn't calculated, but taken as 0.1 eV. The transitions between bands are smeared by 0.1 eV, and their lifetimes, which would smooth peaks and dips, are left out.", "A reflectance is a flat surface's at normal incidence, and the colour is that of its mirror reflection in daylight. They and ε are means over polarisations. The film is free-standing and has that mean ε, and the sunlight is AM1.5G. The sphere is far smaller than the wavelength, and a value for a range is a mean over photon energy. The dip is the lowest clear local minimum from 390 to 750 nm, and its place is only rough.", "The lowest plasmon is taken as the first energy at which ε₁ rises through zero with an ε₂ under 2, or under 5 if that zero is sharp. The strongest peak of energy loss can lie far higher. Over 8 eV ε₁ often grazes zero, so the plasmon can be many eV wide, and another zero could have counted. Its energy hasn't been tested against measurement."], "caution": "The crystal's structure or ground state is in some doubt; see the notes after the results.", "structure": {"cell": {"a": 3.337, "b": 4.889, "c": 9.985}, "sites": [["Sc", "2a", 0, 0, 0], ["Sc", "4j", 0.5, 0, 0.2973], ["Ru", "2c", 0.5, 0.5, 0]], "relaxed_in": "r²SCAN", "starting_structure": "a calculated one from the Alexandria database"}, "values": {"unscreened_plasma_energy_of_free_electrons_eV": 3.56, "least_unscreened_plasma_energy_over_polarisations_eV": 2.87, "polarisation_of_plasmon_and_onset": "along b", "lowest_plasmon_eV": 8.44, "interband_onset_eV": null, "reflectance_percent": {"450 nm": 47, "550 nm": 49, "633 nm": 45, "650 nm": 46}, "permittivity_at_633_nm": {"ε1": 4.9, "ε2": 16}, "dip_in_reflectance": {"wavelength_nm": 630, "reflectance_percent": 45}, "interband_ε2": {"0.5 eV": 46, "0.75 eV": 32, "1 eV": 26, "1.25 eV": 22, "1.5 eV": 19, "2 eV": 16, "3 eV": 14, "5 eV": 7.7}, "colour_CIELAB": {"L*": 75, "a*": -4, "b*": 0, "C*": 4}, "sunlight_absorbed_by_an_opaque_piece_percent": 47, "daylight_through_a_10_nm_film_percent": 25, "width_of_hyperbolic_range_eV": 0.0, "absorption_of_a_small_sphere_in_water_um2_per_um3": {"400 to 700 nm": 15, "700 to 1350 nm": 6.4}, "mean_interband_ε2_from_800_to_2500_nm": 28}, "ground_state": {"method": "r²SCAN", "program": "dft", "energy_above_hull_meV_per_atom": 34, "magnetic_order": "none"}, "notes_on_the_results": {"notes": ["The free electrons' plasma energy is 3.56 eV (3.8 along a, 4.0 along b and 2.9 along c). The plasmon is given for light polarised along b, where the crystal conducts best. That polarisation's ε₁ first rises through zero at 1.42 eV, but with an ε₂ of 15 that is too damped to count as a plasmon. The lowest zero that is sharp, or has little loss, is the plasmon at 8.44 eV.", "For light polarised along b, the ε₂ of the transitions between bands is already over 1 at 0.3 eV, the lowest energy that is looked at, so no onset is given. A clear window, in which it stays under 1 just above the plasmon, is looked for only where the plasmon lies under 5 eV.", "At 633 nm, depending on the polarisation, it reflects 40% along a, 47% along b and 48% along c, a contrast of 8 points.", "The absorption of a small sphere of it in water has no strong, clear peak between 0.5 and 5 eV, but rises to 74 μm² per μm³ by 5 eV. The sphere's plasmon needs ε₁ near −3.5 and a small ε₂.", "From 0.79 eV to 1.86 eV, ε₁ is negative for one polarisation and positive for another, and that is the widest of several such stretches. But to count as hyperbolic it has to be larger in size than ε₂ in both, and no such range is 0.05 eV wide. Within that stretch it comes nearest at 1.64 eV, where ε is −5.2 + 16i along a, 3.6 + 16i along b and 8.2 + 21i along c.", "The remaining notes are on the crystal's structure and ground state.", "Another structure of this formula, one built by analogy with a form of Lu₃Ru, in space group Pnma, lies 22 meV per atom below the crystal."]}, "run_times": {"this_property": ["r²SCAN single point with independent-particle optics (4 atoms, 960 k-points, 480-point k-mesh for the optics, 70 bands, k·p interpolation between the k-points): 44 s on 4 vCPUs (Intel Xeon)."]}}